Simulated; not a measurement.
{"step": "ZrI4* → ZrI3* + I*", "face": "ZrSi₂(021)", "about": "Part of a network of reactions for the thermal atomic layer deposition of ZrSi2 on itself. The slab was cut from the crystal at rev-vdW-DF2's lattice (a = 3.698, b = 14.789, c = 3.674 Å), and is 8.9 Å thick, with its lowest 56% of atoms held and Si outermost. In rev-vdW-DF2 it had the lowest surface energy, by only 2.8%, of 36 endings of 9 low-index faces that aren't polar, each in its smallest cell, at chemical potentials midway between those of the film's equilibria with its two neighbouring solids. In rev-vdW-DF2's tests of this slab with Cl, CO and an adatom, a finer k-mesh than the energies' moved an energy of adsorption by up to 0.02 eV (1.3%), a wider cell (where the site was the same) by 0.03 eV (2.3%), and more held layers by 0.10 eV (7.1%), where the percentages are of those energies' mean size. By rev-vdW-DF2's static energies this ending would take up more Si even at the film's Si-poor limit, so a lone fragment here binds to a face that would probably be partly covered.", "method": "Plane-wave PAW DFT in our DFT code. rev-vdW-DF2 made the structures and vibrations, from starts that learned potentials proposed, and r²SCAN+rVV10, optB88-vdW and RPBE are single points on those structures. optB88-vdW is close kin to rev-vdW-DF2, so their agreement shows little, and RPBE has no dispersion, so it binds large fragments too weakly. A star marks what is adsorbed. Each fragment is alone in its cell on a clean face, where a film that grows is crowded and rough. Energies are electronic, with no zero-point energy unless they say so. The slab is Zr18Si36, with its lowest 30 atoms held, in a cell of 0.92 nm² by 27.5 Å, with a dipole correction. Its k-mesh is 2×2 shifted for structures and 3×3 for energies, which are extrapolated from a Gaussian smearing of 0.2 eV. Each energy had a search for lower electronic states. rev-vdW-DF2's also tested for a magnet, and the other methods have spin only where it found one. Wavenumbers are with the slab held still, so by the reduced mass the stretch of a bond to one of its atoms is too low, by up to about half where that atom is much the lighter. Reactants and products are each at their lowest found, and apart, from runs that aren't among those timed here. For a metal complex that any cycle doses, a whole silane, H2, O2, O3 and N2O, that is only among the forms in which it lands from the gas. Free molecules and solids were relaxed in rev-vdW-DF2 too, in cells and meshes of their own, and each method has one cutoff for them and the slab. Atoms count as bonded within 1.22 times the sum of their covalent radii plus 0.1 Å, and hollows of different stacking aren't told apart.", "search": "The learned potential PET-MAD began 18 scans and 40 guesses with the bonds half made, and refined the lowest, which it also tried at 24 other places. Another learned potential climbed from 32 copies of the lowest tops. DFT tried 4 of the lowest paths, and a lower one may exist. Moves between sites and conformers are taken to be faster than the step. One calculator jumped between all these structures, which is the likely cause of any warning on its trajectory's energy.", "known_errors": ["Against 15 barriers of small molecules on Ru, Rh, Ir and NiAl, derived from measurements (three are those of functionals that match molecular beams, one of them RPBE), the mean absolute error was 0.41 eV (46% of the mean size) in rev-vdW-DF2, 0.50 (55%) in r²SCAN+rVV10, 0.35 (39%) in optB88-vdW and 0.16 (18%) in RPBE. On average rev-vdW-DF2 put the 7 from the gas 0.56 eV (77%) too low, the 5 splittings on the surface 0.29 eV (31%) too low and the 3 recombinations 0.28 eV (22%) too high. In rev-vdW-DF2, 29 differences between them of over 0.2 eV (0.87 on average) were 58% off, and 86% had the right sign. So rev-vdW-DF2 missed our pass mark (0.2 eV and 25%, with differences under 50% off and 85% right in sign). RPBE met it. Trends between faces are barely tested. No measured case had a halogen, a precursor or a large ligand, or was on Mo or a silicide.", "In all 26 whole reactions that were checked against tabulated enthalpies (of metal halides, carbonyls and RuO₄), all four methods put the way from the gaseous precursor to the film too far uphill, by a mean 1.6 to 1.9 eV a molecule (47% to 57% of the mean size). Their spread doesn't show this error, and how it's shared among the steps is unknown.", "A random 162 steps were searched again on PET-MAD alone, about three times as hard and from another seed. In rev-vdW-DF2 its top was over 0.1 eV lower (about 14% of a typical barrier) in 24, and that much higher in 11. Only 10 of the lower ones were converged saddles that lead to the products, and those were at most 0.5 eV lower.", "As a test of the program alone, VASP made r²SCAN+rVV10 single points on the same structures for 1099 steps of smaller fragments without spin. Its barriers differed from our DFT code's by a mean 0.004 eV (0.6% of their mean size), and by at most 0.03."], "outcome": "The top is a saddle that was converged on DFT's forces, with a negative curvature along its mode. DFT relaxations from its two sides gave the structures before and after it. Those could stop at 0.05 eV/Å, so either may be a shelf and no true minimum.", "top_above_the_reactants_eV": {"rev-vdW-DF2": 0.1, "r²SCAN+rVV10": 0.06, "optB88-vdW": 0.1, "RPBE": 0.35, "range": "0.29 eV, 190% of their mean size (0.04 eV without RPBE)"}, "top_above_the_free_molecule_eV": {"rev-vdW-DF2": -2.19, "r²SCAN+rVV10": -2.28, "optB88-vdW": -2.16, "RPBE": -0.26, "range": "2.02 eV, 117% of their mean size (0.12 eV without RPBE)", "signs": "agree"}, "reaction_energy_eV": {"rev-vdW-DF2": -0.94, "r²SCAN+rVV10": -0.93, "optB88-vdW": -0.8, "RPBE": -0.63, "range": "0.31 eV, 38% of their mean size (0.14 eV without RPBE)", "signs": "agree"}, "rates": {"about": "By transition-state theory, at kT/h over the highest in free energy of the top and the two sides, with no tunnelling, diffusion or count of equivalent paths. Where two fragments meet, a constant is per site, and is to be multiplied by both coverages. The adsorbate's atoms vibrate harmonically on a rigid slab, with imaginary modes and those under 50 cm⁻¹ raised to that, which understates the entropy of what is loosely bound.", "°C": [200, 300, 400], "forward": {"rev-vdW-DF2_zero_point_change_to_the_top_eV": 0.0, "rev-vdW-DF2_prefactor_over_the_top_at_300_°C_per_s": "2.1e+12", "log10_rate_constant_per_s": {"rev-vdW-DF2": [11.3, 11.4, 11.6], "r²SCAN+rVV10": [11.7, 11.8, 11.9], "optB88-vdW": [11.3, 11.5, 11.6], "RPBE": [8.6, 9.2, 9.7], "range": [3.1, 2.6, 2.2], "range_without_RPBE": [0.4, 0.4, 0.3]}}, "backward": {"rev-vdW-DF2_zero_point_change_to_the_top_eV": -0.01, "rev-vdW-DF2_prefactor_over_the_top_at_300_°C_per_s": "3.0e+12", "log10_rate_constant_per_s": {"rev-vdW-DF2": [1.4, 3.4, 4.7], "r²SCAN+rVV10": [2.0, 3.8, 5.1], "optB88-vdW": [2.9, 4.6, 5.8], "RPBE": [2.1, 3.9, 5.2], "range": [1.5, 1.2, 1.1], "range_without_RPBE": [1.5, 1.2, 1.1]}}, "from_the_gas": {"about": "Of an ideal gas that is trapped at every collision, and then either leaves or takes this step, on 15 sites a nm².", "collisions_per_site_and_s_at_10_Pa": [3300.0, 3000.0, 2800.0], "log10_chance_per_collision": {"rev-vdW-DF2": [0.0, 0.0, 0.0], "r²SCAN+rVV10": [0.0, 0.0, 0.0], "optB88-vdW": [0.0, 0.0, 0.0], "RPBE": [-3.3, -3.5, -3.7], "range": [3.3, 3.5, 3.7], "range_without_RPBE": [0.0, 0.0, 0.0]}}}, "in_rev-vdW-DF2": {"apart": {"ZrI4*": "Zr to 2 Si and 2 Zr; I to 1 Si and 1 Zr; I to 1 Zr", "ZrI3*": "Zr to 3 Si and 3 Zr; I to 1 Zr (×3)", "I*": "I to 1 Si and 1 Zr"}, "along_the_path": {"before": {"eV_against_the_top_on_the_structures_mesh": 0.0, "parting_Zr1–I4_Å": 3.22, "bonded": "Zr to 1 Si and 1 Zr; I to 1 Zr (×2); I to 1 Si and 1 Zr"}, "top": {"eV_against_the_top_on_the_structures_mesh": 0.0, "parting_Zr1–I4_Å": 3.4, "bonded": "Zr to 1 Si and 1 Zr; I to 1 Zr (×2); I to 1 Si and 1 Zr"}, "after": {"eV_against_the_top_on_the_structures_mesh": -0.45, "parting_Zr1–I4_Å": 4.86, "bonded": "Zr to 2 Si and 2 Zr; I to 1 Si and 1 Zr (×2)"}}, "at_the_top": {"bonds_to_the_slab_Å": {"Zr1–Si(s)": [2.54], "Zr1–Zr(s)": [3.69], "I3–Zr(s)": [3.42], "I4–Si(s)": [2.62], "I4–Zr(s)": [3.07], "I5–Zr(s)": [3.31]}, "own_bonds_Å": {"Zr1–I2": 2.79, "Zr1–I3": 2.78, "Zr1–I4": 3.4, "Zr1–I5": 2.82}, "bader_charge_e": -0.38, "bader_charges_e": {"Zr1": 1.59, "I2": -0.52, "I3": -0.47, "I4": -0.46, "I5": -0.52}, "work_function_eV": {"clean": 4.95, "with_it": 4.75}, "d_band_centre_of_the_bonded_atoms_when_clean_eV": 1.3, "largest_move_of_a_slab_atom_Å": 0.35, "wavenumbers_cm-1": "10i 24 33 35 36 46 47 56 64 77 114 118 174 178 214", "structure_Å": "Zr1 0.00 0.00 1.73; I2 0.58 -2.45 2.93; I3 2.33 1.44 2.20; I4 -3.01 -1.56 1.60; I5 -1.77 2.11 2.31; Zr(s) 0.62 -1.97 -1.33; Si(s) -0.03 0.64 -0.73; Zr(s) 2.67 1.12 -1.18; Zr(s) -4.38 -0.85 -1.06; Si(s) -2.00 -2.43 -0.66; Zr(s) -2.29 2.22 -0.96"}}, "run_times": ["a search for a fragment's poses with the learned potential PET-MAD (59 atoms): 774 s on 16 vCPUs (AMD EPYC).", "a search for a step's saddles with the learned potential PET-MAD (59 atoms): 646 s on 16 vCPUs (Intel Xeon).", "rev-vdW-DF2 search for a saddle and its ends in our DFT code, with the learned potential PET-MAD choosing the steps, 2 runs (59 atoms): 388 to 760 s each on 16 vCPUs (Intel Xeon).", "rev-vdW-DF2 relaxation of a slab in our DFT code (54 atoms): 18 s on 16 vCPUs (AMD EPYC).", "rev-vdW-DF2 single point on a slab in our DFT code, with a search for lower electronic states, 3 runs (54 to 59 atoms): 10 to 468 s each on 16 vCPUs (AMD EPYC, Intel Xeon).", "r²SCAN+rVV10 single point on a slab in our DFT code, with a search for lower electronic states, 2 runs (54 to 59 atoms): 58 to 227 s each on 16 vCPUs (AMD EPYC, Intel Xeon).", "optB88-vdW single point on a slab in our DFT code, with a search for lower electronic states, 2 runs (54 to 59 atoms): 27 to 75 s each on 16 vCPUs (Intel Xeon).", "RPBE single point on a slab in our DFT code, with a search for lower electronic states, 2 runs (54 to 59 atoms): 42 to 68 s each on 16 vCPUs (Intel Xeon).", "searches for saddles and their ends with a learned potential, and not DFT (59 atoms): 23 s on one shared H100.", "rev-vdW-DF2 force constants of an adsorbate by finite differences in our DFT code (59 atoms): 227 s on 16 vCPUs (AMD EPYC)."]}